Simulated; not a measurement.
{"material": "amorphous Sb₃₀As₂₂Se₃₁Te₁₇", "family": "selector and phase-change alloys", "design": {"base": "As", "second": "Te", "second_percent": 17, "third": "Se", "third_percent": 31, "fourth": "Sb", "fourth_percent": 30}, "nominal_atomic_percent": {"As": 22.0, "Sb": 30.0, "Se": 31.0, "Te": 17.0}, "method": "One cell of this glass, which learned potentials quenched from the melt and DFT then relaxed. One cell's values scatter about the glass's. The melts were cooled under a load, which was chosen to bring six trial glasses near their measured densities. So fast a quench leaves more disorder than a real glass has, and the composition may really crystallise or unmix. VASP then calculated the cells in r²SCAN+rVV10 at one k-point, without spin. A cell counts as relaxed if no force is over 0.15 eV/Å. A learned potential proposes how the ions follow a strain or a field, and directions in which it slides are pinned. That can leave one cell's modulus a fifth too high. The moduli are Voigt's averages, an upper bound. Neighbours are counted within 0.4 Å of the sum of their covalent radii but not across four-membered rings, and their means are over the atoms. The mean bond length averages each kind of bond's median. The formation energy is from the elements' crystals and molecules, whose runs had their own cutoff and k-meshes, with no correction. The electrons' responses are plain r²SCAN's. The spectrum is of independent electrons on a finer mesh, with the empty bands raised by HSE06's shift. Tauc's line is fitted where α is 100,000 to 400,000 per cm. The index is at 1550 nm, from that spectrum alone. The index leaves out the defects' absorption, below the Tauc gap or under 0.25 eV in r²SCAN. A nearly gapless cell's index can be a fifth from the others'.", "check_against_measurements": {"summary": "Against measurements on chalcogenide films and glasses, this method's mean error, and its root-mean-square error in a change, were: density 3% low and 4% (32 cases, and 1 with no value); Young's modulus 14% low and 20% (32 cases); index 7% high and 11% (18 cases); dielectric constant κ 4% high and 24% (8 cases, and 2 with no value); Tauc gap 22% low and 29% (27 cases). Over amorphous materials of all sorts, they were 1% high and 2% for 50 bond lengths, and 1% high and 13% for 53 coordination numbers. Between like materials the Tauc gap did no better than predicting no change. There were too few cases to judge dielectric constant κ. No formation energy or thermal conductivity was compared.", "properties": {"density": {"bar": "met", "least_change_taken_as_resolved": "10%"}, "Young's modulus": {"bar": "missed, with an error in a change of 20%, against a bar of 13% and 44% for predicting no change", "least_change_taken_as_resolved": "22%"}, "refractive index": {"bar": "missed, with an error in a change of 11%, against a bar of 3.5% and 22% for predicting no change", "least_change_taken_as_resolved": "13%"}, "mean bond length": {"bar": "missed, with an error in a change of 2.7% among films, against a bar of 2% and 22% for predicting no change", "least_change_taken_as_resolved": "4%"}, "mean coordination number": {"bar": "missed, with an error in a change of 13% (15% among films), against a bar of 10% and 69% for predicting no change", "least_change_taken_as_resolved": "17%"}}, "failed": {"Tauc gap, between like materials": "an error in a change of 29%, against a bar of 9% and 24% for predicting no change"}}, "atoms_in_the_cell": {"As": 22, "Sb": 30, "Se": 31, "Te": 17}, "density_g_per_cm3": 5.27, "youngs_modulus_gpa": 19.352, "mean_coordination": 2.64, "mean_bond_length_angstrom": 2.668, "formation_energy_ev_per_atom": -0.036, "bulk_modulus_gpa": 15.323, "shear_modulus_gpa": 7.504, "failures": [], "structure_from_the_learned_potential": {"cubic_cell_side_angstrom": 14.481, "positions_angstrom": {"As": [[10.676, 8.533, 8.829], [1.143, 4.285, 0.235], [6.274, 5.617, 14.451], [9.523, 0.246, 5.557], [1.471, 0.141, 1.2], [13.408, 4.781, 6.522], [10.268, 0.106, 14.231], [14.098, 0.681, 14.134], [0.679, 12.345, 1.709], [7.545, 13.734, 2.562], [6.852, 1.085, 10.427], [14.049, 9.6, 0.748], [12.371, 13.76, 0.837], [7.799, 2.459, 12.501], [11.647, 11.384, 6.176], [5.291, 9.996, 11.778], [6.832, 1.122, 14.27], [8.689, 1.132, 1.403], [3.035, 9.0, 12.174], [7.192, 0.361, 4.754], [3.018, 11.582, 1.938], [7.975, 5.928, 3.104]], "Sb": [[9.47, 4.495, 13.304], [3.608, 6.123, 14.255], [12.36, 7.164, 3.058], [5.696, 8.275, 9.669], [9.016, 9.776, 10.544], [2.978, 6.03, 6.888], [7.056, 13.068, 13.186], [6.067, 9.634, 1.067], [9.607, 5.091, 5.049], [3.729, 1.255, 8.002], [2.921, 3.424, 11.376], [10.336, 4.484, 9.588], [7.23, 8.116, 4.375], [4.998, 3.318, 3.226], [12.303, 0.404, 3.252], [3.393, 13.281, 14.331], [1.064, 12.055, 10.646], [0.884, 2.851, 4.051], [10.727, 14.161, 8.857], [6.2, 3.938, 6.782], [3.112, 9.516, 4.91], [0.452, 1.416, 9.573], [14.442, 8.044, 7.252], [9.874, 6.936, 1.537], [13.804, 10.506, 4.815], [4.58, 11.97, 8.121], [11.382, 7.071, 12.959], [3.661, 13.379, 3.849], [12.848, 11.04, 13.253], [12.518, 10.464, 8.555]], "Se": [[1.466, 6.811, 8.928], [8.21, 13.678, 10.924], [13.73, 14.01, 10.875], [4.455, 8.258, 6.701], [3.557, 2.007, 4.912], [1.015, 3.548, 6.577], [10.668, 9.522, 13.148], [6.985, 7.843, 13.834], [3.596, 6.623, 11.677], [12.192, 9.794, 2.303], [2.357, 13.643, 7.494], [5.124, 5.417, 4.796], [0.948, 7.252, 5.005], [10.319, 13.294, 3.734], [8.982, 13.093, 7.233], [8.097, 5.722, 7.069], [2.997, 0.858, 10.646], [1.567, 11.713, 13.183], [5.885, 14.278, 8.061], [10.339, 4.268, 1.189], [5.232, 0.106, 2.112], [14.075, 9.905, 11.257], [4.454, 12.053, 10.828], [9.349, 12.368, 14.185], [3.2, 8.714, 0.083], [12.889, 4.116, 4.288], [11.034, 11.931, 10.144], [7.455, 2.664, 4.106], [0.3, 3.421, 11.225], [4.701, 4.978, 8.68], [5.034, 8.057, 2.838]], "Te": [[8.034, 7.064, 10.724], [3.147, 2.667, 14.115], [11.509, 3.241, 11.861], [10.965, 7.603, 5.46], [0.095, 13.193, 4.14], [12.249, 6.91, 10.153], [12.111, 2.929, 7.977], [13.894, 7.173, 14.197], [1.356, 10.597, 7.08], [7.26, 10.166, 8.204], [8.324, 2.329, 8.698], [13.448, 2.891, 0.878], [5.389, 11.481, 4.999], [6.076, 4.373, 12.06], [12.767, 13.653, 6.936], [1.986, 5.084, 2.615], [8.575, 9.818, 2.534]]}}, "structure_relaxed_by_dft": {"cubic_cell_side_angstrom": 14.62, "positions_angstrom": {"As": [[10.71, 8.831, 8.855], [1.287, 4.317, 0.275], [6.487, 5.978, 14.589], [9.51, 0.156, 5.611], [1.401, 0.126, 1.086], [13.702, 4.781, 6.59], [10.215, 0.118, 14.391], [14.093, 0.83, 14.276], [0.433, 12.65, 1.984], [7.571, 13.747, 2.608], [7.034, 1.293, 10.734], [14.083, 9.607, 0.8], [12.354, 14.012, 0.842], [7.819, 2.568, 12.803], [11.91, 11.723, 6.33], [5.293, 10.232, 11.924], [6.74, 1.063, 14.423], [8.587, 1.085, 1.435], [3.067, 9.102, 12.3], [7.151, 0.188, 4.823], [2.688, 11.668, 2.096], [8.083, 5.702, 3.211]], "Sb": [[9.673, 4.586, 13.506], [3.79, 6.185, 14.294], [12.369, 7.143, 3.011], [5.632, 8.499, 9.799], [9.049, 10.04, 10.619], [2.946, 6.129, 7.167], [7.091, 13.159, 13.268], [6.207, 9.725, 1.248], [9.751, 4.932, 5.179], [4.034, 1.348, 7.797], [2.69, 3.565, 11.301], [10.326, 4.649, 9.7], [7.218, 7.856, 4.481], [5.086, 3.288, 3.301], [12.146, 0.54, 3.241], [3.281, 13.196, 14.537], [1.226, 11.839, 10.859], [0.922, 2.766, 4.067], [10.894, 14.413, 9.012], [6.243, 4.004, 6.983], [3.164, 9.378, 4.846], [0.721, 0.979, 9.355], [14.595, 8.376, 7.133], [9.822, 6.851, 1.6], [13.937, 10.621, 4.985], [4.755, 12.135, 8.19], [11.487, 7.194, 12.93], [3.723, 13.364, 3.925], [12.965, 11.091, 13.435], [12.655, 10.697, 8.669]], "Se": [[1.561, 7.205, 9.068], [8.364, 13.978, 11.152], [14.463, 14.016, 11.244], [4.512, 8.276, 6.733], [3.6, 1.82, 4.819], [1.055, 3.349, 6.661], [10.751, 9.628, 13.246], [7.012, 8.22, 13.825], [3.703, 6.792, 11.713], [12.188, 9.707, 2.311], [2.468, 13.896, 7.56], [5.104, 5.357, 4.92], [1.093, 7.257, 5.089], [10.338, 13.337, 3.805], [9.172, 13.236, 7.413], [8.195, 5.765, 7.124], [3.209, 1.101, 10.46], [1.57, 11.515, 13.436], [6.086, 14.406, 8.068], [10.5, 4.134, 1.207], [5.239, 14.553, 2.106], [14.095, 9.897, 11.449], [4.549, 12.319, 10.907], [9.341, 12.497, 14.4], [3.238, 8.706, 0.087], [13.167, 4.127, 4.35], [11.304, 12.208, 10.332], [7.489, 2.52, 4.328], [0.252, 3.353, 10.554], [4.893, 5.177, 8.885], [5.154, 7.896, 2.781]], "Te": [[8.015, 7.343, 10.747], [2.823, 2.387, 13.967], [11.648, 3.406, 11.921], [11.172, 7.412, 5.553], [14.556, 13.95, 4.247], [12.279, 7.106, 10.12], [11.86, 3.204, 7.782], [13.963, 7.237, 14.289], [1.511, 10.819, 6.898], [7.277, 10.358, 8.265], [8.426, 2.416, 8.867], [13.756, 3.0, 1.101], [5.451, 11.398, 4.938], [6.169, 4.559, 12.308], [12.948, 14.091, 7.067], [2.298, 5.032, 2.589], [8.693, 9.588, 2.69]]}}, "run_times": ["melt and quench on a learned NEP in LAMMPS, and an anneal on PET-MAD-S 1.6, 6 runs (100 atoms): 1,013 to 1,378 s each on 4 vCPUs (AMD EPYC).", "r²SCAN+rVV10 relaxation in VASP, 6 runs (100 atoms): 688 to 2,828 s each on 16 vCPUs (AMD EPYC).", "r²SCAN response to a field in VASP, 3 runs (100 atoms): 1,413 to 8,298 s each on 16 vCPUs (AMD EPYC, Intel Xeon).", "r²SCAN+rVV10 elastic constants in VASP, 6 runs (100 atoms): 851 to 2,918 s each on 16 vCPUs (AMD EPYC).", "HSE06 levels in VASP, 4 runs (100 atoms): 197 to 823 s each on 16 vCPUs (AMD EPYC).", "r²SCAN optical spectrum in VASP, 4 runs (100 atoms): 404 to 1,148 s each on 16 vCPUs (AMD EPYC, Intel Xeon).", "r²SCAN response to a field in VASP, with no result: 4,417 s on 16 vCPUs (Intel Xeon).", "r²SCAN+rVV10 force constants in VASP, 2 runs (100 atoms): 528 to 612 s each on 16 vCPUs (AMD EPYC)."]}